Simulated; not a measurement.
{"formula": "V4Mn3Ir", "space_group": "Pmmm", "property": "relaxed structure and formation energy", "method": {"name": "r²SCAN", "program": "dft", "known_error": "On magnetic metals in our tests, it missed measured formation enthalpies by 0.08 eV per atom and volumes by 2% on average. Its competing phases and elements may have used any of our builds. Put on one zero, their energies agreed within 0.13 meV per atom in nine of ten, but about one magnetic run in fifty ended in another state."}, "notes": ["A learned potential took the relaxation's first steps, and DFT finished it. No distortion of lower symmetry was looked for, except any that an order of spins or orbitals brings, so the crystal may be unstable against one.", "The values with spin–orbit coupling rest on a further run, with no atom moved and the spins started along c. All the others leave it out.", "The hull is built from a list of measured and predicted phases of these elements, in the same method. Most of those were relaxed by a learned potential and then loosely by DFT, which in a few left the potential's cell as it was.", "In our tests the cohesive energies of 22 transition metals missed by 0.4 eV per atom on average, and a compound carries its elements' errors in proportion.", "The states at the Fermi level are averaged over about 0.1 eV.", "A label such as V1 counts that element's sites, in the structure's order.", "The formation energy is relative to bcc V, antiferromagnetic δ-Mn (lower in r²SCAN than its usual form) and fcc Ir.", "Our list of phases has no other structure of this formula, so none was compared.", "r²SCAN can give a metal moments that are too large, or that the real one lacks, and can choose the wrong order.", "r²SCAN's large moments on V or Mn made several metals' volumes over 5% too large in our tests."], "values": {"formation_energy_eV_per_atom": -0.295, "energy_above_hull_meV_per_atom": 65, "cohesive_energy_eV_per_atom": 4.73, "band_gap_eV": 0.0, "states_at_fermi_level_per_eV_per_atom": 0.65, "unenhanced_sommerfeld_coefficient_mJ_per_K2_per_mol_of_atoms": 1.52, "density_g_per_cm3": 8.51, "volume_Å3_per_atom": 13.68, "magnetic_order": "ferrimagnetic", "kind_of_order_is_decided_in_this_method": true, "net_moment_μB_per_formula_unit": 0.19, "formation_energy_with_spin_orbit_eV_per_atom": -0.295, "band_gap_with_spin_orbit_eV": 0.0, "states_at_fermi_level_with_spin_orbit_per_eV_per_atom": 0.63, "dimensions_of_bonding": 3, "is_polar": false, "nearest_neighbours_Å": {"V–Mn": 2.59, "V–Ir": 2.61}, "neighbours": {"V1": "8 Mn (4 at 2.60 and 4 at 2.61 Å) and 6 V (2 at 2.98 and 4 at 3.02 Å)", "V2": "4 Ir at 2.61 Å, 4 Mn at 2.62 Å and 6 V (2 at 2.98 and 4 at 3.04 Å)", "V3": "6 Mn (2 at 2.59 and 4 at 2.61 Å), 2 Ir at 2.63 Å and 6 V (2 at 2.98, 2 at 3.02 and 2 at 3.04 Å)", "Mn1": "8 V (4 at 2.59 and 4 at 2.61 Å) and 6 Mn (2 at 2.98 and 4 at 3.02 Å)", "Mn2": "8 V (2 at 2.60, 4 at 2.61 and 2 at 2.62 Å), 4 Mn (2 at 2.98 and 2 at 3.02 Å) and 2 Ir at 3.04 Å", "Ir": "8 V (4 at 2.61 and 4 at 2.63 Å), 2 Ir at 2.98 Å and 4 Mn at 3.04 Å"}, "lowest_mixture_of_other_formulas": [{"formula": "VMn", "space_group": "Pm-3m", "share_of_atoms": 0.5, "formation_energy_eV_per_atom": -0.224, "structure_is_from": "the Materials Project"}, {"formula": "V3Ir", "space_group": "Pm-3n", "share_of_atoms": 0.333, "formation_energy_eV_per_atom": -0.563, "structure_is_from": "the Materials Project"}, {"formula": "Mn3Ir", "space_group": "Pm-3m", "share_of_atoms": 0.167, "formation_energy_eV_per_atom": -0.363, "structure_is_by_analogy": true}], "energy_above_that_mixture_meV_per_atom": 65}, "structure": {"cell": {"a": 2.978, "b": 4.287, "c": 8.571}, "sites": [["V", "1a", 0, 0, 0], ["V", "1c", 0, 0, 0.5], ["V", "2r", 0, 0.5, 0.2477], ["Mn", "1f", 0.5, 0.5, 0], ["Mn", "2s", 0.5, 0, 0.2485], ["Ir", "1h", 0.5, 0.5, 0.5]], "relaxed_in": "r²SCAN", "before_relaxation": {"source": "a calculated one from the Alexandria database", "space_group": "Pmmm", "cell": {"a": 2.908, "b": 4.18, "c": 8.198}, "sites": [["V", "1a", 0, 0, 0], ["V", "1c", 0, 0, 0.5], ["V", "2r", 0, 0.5, 0.2337], ["Mn", "1f", 0.5, 0.5, 0], ["Mn", "2s", 0.5, 0, 0.2499], ["Ir", "1h", 0.5, 0.5, 0.5]]}}, "run_times": {"relaxation_and_ground_state": ["The learned potential PET-OMat, first guess at the structure, which DFT may not use (8 atoms): 7 s on 4 vCPUs (Intel Xeon).", "r²SCAN single point (8 atoms, 96 k-points, spin-polarised): 53 s on 4 vCPUs (Intel Xeon).", "r²SCAN single point, 4 runs (16 atoms, 240 k-points, spin-polarised, light settings): 2.3 to 14 min each on 16 vCPUs (Intel Xeon), summing to 37 min.", "r²SCAN relaxation, 3 runs (spin-polarised): from 17 s (8 atoms, 420 k-points, 8 steps) to 1.9 min (16 atoms, 224 k-points, 5 steps) on 16 vCPUs, summing to 3.6 min.", "r²SCAN single point, 42 runs (8 atoms, spin-polarised, light settings): from 14 s (480 k-points) to 3.4 min (420 k-points) on 4 vCPUs, summing to 42 min.", "r²SCAN single point, 14 runs (spin-polarised): from 9 s (16 atoms, 224 k-points, light settings) to 57 s (16 atoms, 210 k-points, light settings) on 16 vCPUs, summing to 6.6 min.", "r²SCAN single point with band energies (8 atoms, 768 k-points, bands at 342 k-points, spin-polarised): 21 s on 16 vCPUs (Intel Xeon).", "r²SCAN single point with density of states (8 atoms, 216 k-points, 1,728-point k-mesh for the density of states, spin-polarised): 18 s on 16 vCPUs (Intel Xeon).", "r²SCAN+SOC single point with density of states (8 atoms, 216 k-points, 1,728-point k-mesh for the density of states): 41 s on 16 vCPUs (Intel Xeon).", "Together these used 16 vCPU-hours."]}}